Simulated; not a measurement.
{"formula": "AgAu2SiTe4", "space_group": "I-42m", "property": "orbital make-up of the electronic states", "method": {"name": "r²SCAN+rVV10, with Löwdin's projections of the states", "program": "our DFT code", "known_error": "In our tests on 61 crystals, our DFT code and VASP agreed within 0.05 eV on a centre and 1 point on a share nine times in ten, but another choice of orbitals often changes a share by 10 to 60% of itself, and typically moves a centre by 0.1 eV, or by 0.3 for an early metal's d and 0.7 for a metal's p."}, "notes": ["Our DFT code projects the states on free atoms' orbitals, made orthogonal by Löwdin's method, and our own script averages over energy, so counts and shares are approximate.", "A shell's centre is the mean energy of the middle 80% of its filled states, over all its element's atoms, and its marks are the means around their 10% and 90% points. Its count includes its share of the bonds, so a formally empty shell has one too.", "Energies are from the Fermi level, and states are counted down to −12 eV, or −17 for Si 3p, Te 5s and Te 5p. A shell may have gaps between its marks, so its centre is a mean and needn't be a level. Weight in a distant band can pull a mark far out, and the centre too.", "Densities of states are of both spins, and are converged to about 5%, except beside narrow peaks and in dips. Those at the Fermi level are averaged over about 0.1 eV, so beside a steep edge they take in its tail.", "The rest of the states lies in shells that aren't named, such as most elements' outer s, or in no orbital, as between the atoms. Most metals' empty p shells aren't projected on, so their neighbours' counts and shares take in part of that weight.", "These states are calculated without spin–orbit coupling, which would split Au 5d and Te 5p."], "structure": {"cell": {"a": 6.218, "c": 12.159}, "sites": [["Ag", "2a", 0, 0, 0], ["Au", "4d", 0, 0.5, 0.25], ["Si", "2b", 0, 0, 0.5], ["Te", "8i", 0.2357, 0.2357, 0.378]], "relaxed_in": "r²SCAN+rVV10", "starting_structure": "a calculated one from the Alexandria database"}, "values": {"filled_shells": {"Ag 4d": {"electrons_per_atom": 9.9, "centre_eV": -4.24, "lower_mark_eV": -5.1, "upper_mark_eV": -2.7}, "Au 5d": {"electrons_per_atom": 9.7, "centre_eV": -4.09, "lower_mark_eV": -5.2, "upper_mark_eV": -1.9}, "Si 3p": {"electrons_per_atom": 2.5, "centre_eV": null, "lower_mark_eV": null, "upper_mark_eV": -1.8}, "Te 5s": {"electrons_per_atom": 1.8, "centre_eV": -11.66, "lower_mark_eV": -12.8, "upper_mark_eV": -5.9}, "Te 5p": {"electrons_per_atom": 4.4, "centre_eV": -3.2, "lower_mark_eV": -5.8, "upper_mark_eV": -0.6}}, "states_at_the_fermi_level_per_eV_per_atom": 0.61, "mean_states_per_eV_per_atom_in_ranges_from_the_fermi_level": {"−1.5 to 0 eV": 0.62, "−0.3 to 0 eV": 0.62, "0 to 0.3 eV": 0.36, "0 to 1.5 eV": 0.099}, "shares_at_the_fermi_level_percent": {"Te 5p": 71, "Au 5d": 17, "Ag 4d": 4, "Si 3p": 1, "Te 5s": 1, "the rest": 5}, "states_at_the_fermi_level_per_eV_per_atom_of_its_element": {"Ag 4d": 0.21, "Au 5d": 0.42, "Si 3p": 0.061, "Te 5s": 0.008, "Te 5p": 0.87}}, "ground_state": {"method": "r²SCAN+rVV10", "program": "our DFT code", "energy_above_hull_meV_per_atom": 76, "magnetic_order": "none"}, "notes_on_the_results": {"notes": ["Part of Si 3p lies far down, among the s bands, which pull its lower mark down to −11.8 eV, and can pull its centre too, which comes out at −5.08 eV, so neither is given as a value.", "Within 1.5 eV of the Fermi level the density of states, per eV and atom and averaged over about 0.1 eV, is highest (0.79) at −1.20 eV. Unaveraged, it is under 0.002, as in a gap or a very light band, from about +0.53 to +1.03 eV."]}, "run_times": {"this_property": ["Our DFT code, r²SCAN+rVV10 single point with density of states (8 atoms, 7×7×7 k-mesh, 12×12×12 k-mesh for the density of states): 34 s on 16 vCPUs (AMD EPYC)."]}}